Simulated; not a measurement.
{"formula": "Ti3Ni", "space_group": "Pm-3n", "property": "optical response and colour of a metal", "method": {"name": "r²SCAN", "program": "our DFT code", "known_error": "In our tests on 21 metals, its reflectance near 633 nm missed the measured one by 4 percentage points in the median, but by 19 to 28 in copper, TiN and AuAl₂, and in an earlier test by 38 in VN."}, "notes": ["The spectrum is that of independent particles, without local fields or spin–orbit coupling. The free electrons' damping isn't calculated, but taken as 0.1 eV. The transitions between bands are smeared by 0.1 eV, and their lifetimes, which would smooth peaks and dips, are left out.", "A reflectance is a flat surface's at normal incidence, and the colour is that of its mirror reflection in daylight. They and ε are means over polarisations. The film is free-standing and has that mean ε, and the sunlight is AM1.5G. The sphere is far smaller than the wavelength, and a value for a range is a mean over photon energy. The dip is the lowest clear local minimum from 390 to 750 nm, and its place is only rough.", "These are the figures of the magnetic order that is given, and can change much with that order. The plasma energy and colour can be far off if the moments are false. Its magnetic order, with its orbitals, has less symmetry than the structure, and so adds to any difference between polarisations. Domains, or warmth, would average that part out.", "The lowest plasmon is taken as the first energy at which ε₁ rises through zero with an ε₂ under 2, or under 5 if that zero is sharp. The strongest peak of energy loss can lie far higher. Over 8 eV ε₁ often grazes zero, so the plasmon can be many eV wide, and another zero could have counted. Its energy hasn't been tested against measurement."], "caution": "The crystal's structure or ground state is in some doubt; see the notes after the results.", "values": {"unscreened_plasma_energy_of_free_electrons_eV": 2.55, "lowest_plasmon_eV": 16.16, "interband_onset_eV": null, "reflectance_percent": {"450 nm": 48, "550 nm": 65, "633 nm": 67, "650 nm": 66}, "permittivity_at_633_nm": {"ε1": -10, "ε2": 29}, "dip_in_reflectance": {"wavelength_nm": 440, "reflectance_percent": 47}, "interband_ε2": {"0.5 eV": 92, "0.75 eV": 70, "1 eV": 50, "1.25 eV": 44, "1.5 eV": 42, "2 eV": 27, "3 eV": 14, "5 eV": 9.9}, "plasmonic_quality_−ε1/ε2_at_633_nm": 0.36, "colour_CIELAB": {"L*": 84, "a*": -4, "b*": 14, "C*": 14}, "sunlight_absorbed_by_an_opaque_piece_percent": 36, "daylight_through_a_10_nm_film_percent": 20, "width_of_hyperbolic_range_eV": null, "absorption_of_a_small_sphere_in_water_um2_per_um3": {"400 to 700 nm": 16, "700 to 1350 nm": 3.4}, "mean_interband_ε2_from_800_to_2500_nm": 58}, "structure": {"cell": {"a": 4.926}, "sites": [["Ti", "6c", 0.25, 0, 0.5], ["Ni", "2a", 0, 0, 0]], "relaxed_in": "r²SCAN", "starting_structure": "a calculated one from the Alexandria database"}, "ground_state": {"method": "r²SCAN", "program": "our DFT code", "energy_above_hull_meV_per_atom": 31, "magnetic_order": "antiferromagnetic", "kind_of_order_is_decided_in_this_method": false}, "repeats": [{"of": "a metal's optical spectrum", "report": ["Where the record gives no value, any figure that this repeat has for it isn't a value either.", "Optical spectrum by independent particles, in VASP with r²SCAN, on the structure that r²SCAN relaxed in our DFT code, without local fields or spin–orbit coupling. It takes from our DFT code what the highest bands add to ε₁. The free electrons' damping isn't calculated, but taken as 0.1 eV. VASP smears the transitions by 0.25 eV, against 0.1 in our DFT code, so more of the lowest ones' absorption can show at 0.5 eV.", "The free electrons' plasma energy is 2.40 eV (2.6 along a, 2.3 along c and 2.3 along b). The plasmon is given for light polarised in the direction in which the crystal conducts best. That polarisation's ε₁ first rises through zero at 0.18 eV, but with an ε₂ of 208 that is too damped to count as a plasmon. The lowest zero that is sharp, or has little loss, is the plasmon at 16.05 eV.", "The transitions between bands give a mean ε₂ of 99 at 0.5 eV, 52 at 1 eV, 27 at 2 eV, 14 at 3 eV and 9.9 at 5 eV. For light polarised in the direction in which the crystal conducts best, their ε₂ is already over 1 at 0.3 eV, the lowest energy that is looked at, so no onset is given. A clear window, in which it stays under 1 just above the plasmon, is looked for only where the plasmon lies under 5 eV.", "At 633 nm (1.96 eV) the mean ε is −9.8 + 28i, so that −ε₁/ε₂ is 0.35, and a flat surface reflects 66%, as a mean over polarisations. With the polarisation, the reflectance runs from 64 to 67%, a contrast of 4 points by the unrounded values.", "It reflects 51% at 450 nm, 65% at 550 nm and 66% at 650 nm. In daylight that is a lightness L* of 84, with a* = −2 (red is positive and green negative) and b* = 11 (yellow is positive and blue negative), for a chroma of 11.", "An opaque piece absorbs 36% of sunlight (AM1.5G), and a free film 10 nm thick would pass 20% of daylight.", "A sphere of it in water, far smaller than the wavelength, has a cross-section for absorption, in μm² for each μm³, of 15 from 400 to 700 nm and 3.4 from 700 to 1350 nm, as means over photon energy. It has no strong, clear peak between 0.5 and 5 eV, but rises to 53 by 5 eV. The sphere's plasmon needs ε₁ near −3.5 and a small ε₂.", "From 800 to 2500 nm the transitions between bands give a mean ε₂ of 58. Within that range their ε₂ is 99 at 0.5 eV, 71 at 0.75 eV, 52 at 1 eV, 44 at 1.25 eV and 41 at 1.5 eV.", "From 1.02 eV to 1.39 eV, ε₁ is negative for one polarisation and positive for another. But to count as hyperbolic it has to be larger in size than ε₂ in both, and no such range is 0.05 eV wide. Within that stretch it comes nearest at 1.22 eV, where ε is −2.4 + 43i along a and 1.9 + 46i along b.", "These values are from the mean of the spectra on several k-meshes, whose plasma energies are 2.3, 2.4 and 2.4 eV."]}], "notes_on_the_results": {"notes": ["The mean ε₁ first rises through zero at 0.35 eV, but with an ε₂ of 107 that is too damped to count as a plasmon. The lowest zero that is sharp, or has little loss, is the plasmon at 16.16 eV.", "Up to 8 eV, the mean ε₂ of the transitions between bands has local peaks of 15 at 3.1 eV and 3.7 at 7.4 eV. It is already over 1 at 0.3 eV, the lowest energy that is looked at, so no onset is given. A clear window, in which it stays under 1 just above the plasmon, is looked for only where the plasmon lies under 5 eV.", "At 633 nm, depending on the polarisation, the reflectance runs from 64 to 68%, a contrast of 3 points by the unrounded values.", "The absorption of a small sphere of it in water has no strong, clear peak between 0.5 and 5 eV, but rises to 52 μm² per μm³ by 5 eV. The sphere's plasmon needs ε₁ near −3.5 and a small ε₂.", "From 1.05 eV to 1.45 eV, ε₁ is negative for one polarisation and positive for another, and that is the widest of several such stretches. But to count as hyperbolic it has to be larger in size than ε₂ in both, and no such range is 0.05 eV wide. Within that stretch it comes nearest at 1.14 eV, where ε is −3.5 + 44i along a and 3.4 + 46i along b.", "The order of its spins splits polarisations that the structure makes alike, so its contrast between polarisations and any hyperbolic range may owe something to that order, and aren't given as values.", "The remaining notes are on the crystal's structure and ground state.", "The magnetic order is undecided, since the lowest states are too close to rank with confidence. DFT often gives a metal weak moments that the real one lacks, so this one's may not be real.", "In its magnetic order, a distortion strains the crystal by up to 1.1%, which is averaged out in the structure that is given."]}, "run_times": {"this_property": ["Our DFT code, r²SCAN single point with independent-particle optics (16 atoms, 432 k-points, 263 bands, k·p interpolation between the k-points, spin-polarised): 3.3 min on 16 vCPUs (AMD EPYC)."]}}